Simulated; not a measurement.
{"formula": "BiCrO3", "space_group": "C2/c", "property": "band gap and magnetic moments under pressure", "method": {"name": "r²SCAN+U (U = 1 eV on Cr), from cells of slightly less and more volume with the shape and atoms relaxed, at 0 K", "program": "dft", "known_error": "In our tests of r²SCAN on nine mostly stiff crystals without moments, the gap's dE/d ln V was on average 1.0 eV from the measured one and its dE/dP 7 meV per GPa, though a soft crystal's error per GPa can be many times that, and those tests say nothing of a magnet's slopes."}, "notes": ["The slopes leave out spin–orbit coupling, which can change them.", "The remaining notes are on the crystal's structure and ground state.", "The measured crystal that matches it was made under high pressure, and may be only metastable at normal pressure.", "In our tests on oxides, the gap in r²SCAN with a U missed measured ones by 0.5 eV on average, and was about as often too wide as too narrow.", "With spin–orbit coupling a gap in r²SCAN+U is usually too narrow, so it needn't be nearer the real one than the gap without.", "r²SCAN+U can choose the wrong magnetic order, or give one to a crystal that really has none."], "caution": "The crystal's structure or ground state is in some doubt; see the notes after the results.", "values": {"gap_slope_with_pressure_meV_per_GPa": -38.7, "gap_slope_with_log_volume_eV": 5.36, "least_direct_gap_slope_with_log_volume_eV": 4.52, "log_moment_slope_with_log_volume": 0.2, "hydrostatic_bulk_modulus_GPa": 139}, "structure": {"cell": {"a": 9.49, "b": 5.506, "c": 9.626, "beta": 108.71}, "sites": [["Bi", "8f", 0.1333, 0.2098, 0.6308], ["Cr", "4c", 0.25, 0.25, 0], ["Cr", "4e", 0, 0.2391, 0.25], ["O", "8f", 0.0861, 0.1968, 0.0863], ["O", "8f", 0.1449, 0.0238, 0.8419], ["O", "8f", 0.1543, 0.4718, 0.3668]], "relaxed_in": "r²SCAN+U (U = 1 eV on Cr)", "starting_structure": "a measured one from the Crystallography Open Database"}, "ground_state": {"method": "r²SCAN+U", "program": "dft", "energy_above_hull_meV_per_atom": 20, "band_gap_eV": 2.01, "band_gap_with_spin_orbit_eV": 1.72, "magnetic_order": "antiferromagnetic"}, "notes_on_the_results": {"notes": ["With 2% less and more volume (steps of 0.02 in ln V), and the shape and atoms relaxed, in the same magnetic order, the pressure changes by +2.92 and −2.62 GPa, which is a bulk modulus of 139 GPa. Each 1% of volume changes a by 0.32%, b by 0.44% and c by 0.28%, and the angles too.", "The r²SCAN+U gap changes by −109 meV when squeezed and by +106 meV when stretched, so dE/d ln V is 5.36 eV and dE/dP is −38.7 meV per GPa.", "The least direct gap changes by −92 meV when squeezed and by +89 meV when stretched, so its dE/d ln V is 4.52 eV and its dE/dP is −32.7 meV per GPa.", "The integral of the spin density's size, which is 0.61 μB per atom, changes by −0.40% when squeezed and by +0.41% when stretched, so d ln m/d ln V is 0.20.", "The remaining notes are on the crystal's structure and ground state.", "The ground state's band edges weren't searched for again with spin–orbit coupling, so its gap with that may be too wide."]}, "run_times": {"this_property": ["r²SCAN+U relaxation in a fixed cell, 7 runs (40 atoms, 80 k-points, spin-polarised): from 58 s (2 steps) to 1.7 min (5 steps) on 16 vCPUs (AMD EPYC), summing to 9.3 min.", "r²SCAN+U single point with band energies, 3 runs (40 atoms, 80 k-points, bands at 36 k-points, spin-polarised): 49 to 52 s each on 16 vCPUs (AMD EPYC), summing to 2.5 min.", "Together these used 3.2 vCPU-hours."]}}